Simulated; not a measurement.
{"formula": "V4OF11", "space_group": "C2", "property": "magnetic ground state among collinear orders", "method": {"name": "r²SCAN+U (U = 1 eV on V)", "program": "dft", "known_error": "On oxides and halides with a U in our tests, it told rightly whether a magnet has a net moment or is an antiferromagnet in 158 of 184, missed measured ordered moments by 0.3 μB on average, and gave an order to 10 of 11 that really have none. Its competing phases and elements may have used any of our builds. Put on one zero, their energies agreed within 0.13 meV per atom in nine of ten, but about one magnetic run in fifty ended in another state."}, "notes": ["The moments are spins alone, and a site's is that within a sphere whose radius is about 0.4 of its atom's shortest bond.", "A label such as V1 counts that element's sites, in the structure's order.", "In our tests on five chlorides and bromides, the gap in r²SCAN with a U was up to 1.5 eV too narrow. We have tested no fluoride, whose gap may be several eV too narrow."], "caution": "Some of these results are doubtful; see the notes after them.", "values": {"magnetic_order": "ferrimagnetic", "kind_of_order_is_decided_in_this_method": false, "net_moment_μB_per_formula_unit": 1.0, "magnetisation_T": 0.058, "site_moments_μB": {"V1": -0.87, "V2": 1.53, "V3": 1.54, "V4": -1.46, "O": 0.18}, "list_of_orders": [{"order": "spins opposed in none of the V1–V4 pairs at 3.48 Å, all of the V1–V2 pairs at 3.66 Å, all of the V1–V4 pairs at 3.68 Å, none of the V4–V4 pairs at 3.70 Å, all of the V1–V2 pairs at 3.72 Å and none at 3.79 Å", "energy_meV_per_magnetic_atom": -0.4}, {"order": "the ground state's order (spins opposed in none of the V1–V4 pairs at 3.48 Å, all of the V1–V2 pairs at 3.66 Å, none of the V1–V4 pairs at 3.68 Å, none of the V4–V4 pairs at 3.70 Å, all of the V1–V2 pairs at 3.72 Å and all at 3.79 Å)", "energy_meV_per_magnetic_atom": -0.2}, {"order": "parallel spins", "energy_meV_per_magnetic_atom": 0}, {"order": "spins opposed in all of the V1–V4 pairs at 3.48 Å, all of the V1–V2 pairs at 3.66 Å, all of the V1–V4 pairs at 3.68 Å, all of the V4–V4 pairs at 3.70 Å, all of the V1–V2 pairs at 3.72 Å and all at 3.79 Å", "energy_meV_per_magnetic_atom": 31}]}, "structure": {"cell": {"a": 9.373, "b": 5.129, "c": 17.105, "beta": 103.19}, "sites": [["V", "4c", 0.0466, 0, 0.1831], ["V", "4c", 0.066, 0.4912, 0.6879], ["V", "4c", 0.189, 0.9889, 0.5627], ["V", "4c", 0.1915, 0.4892, 0.0643], ["O", "4c", 0.1163, 0.0726, 0.872], ["F", "2a", 0, 0.3806, 0], ["F", "2b", 0, 0.877, 0.5], ["F", "4c", 0.0171, 0.6753, 0.777], ["F", "4c", 0.03, 0.177, 0.2791], ["F", "4c", 0.1022, 0.3063, 0.5977], ["F", "4c", 0.1051, 0.7955, 0.0986], ["F", "4c", 0.1211, 0.6027, 0.3763], ["F", "4c", 0.1534, 0.2959, 0.1537], ["F", "4c", 0.1542, 0.81, 0.6545], ["F", "4c", 0.222, 0.1731, 0.4711], ["F", "4c", 0.2258, 0.678, 0.9736], ["F", "4c", 0.2475, 0.8919, 0.2468]], "relaxed_in": "r²SCAN+U (U = 1 eV on V)", "starting_structure": "a calculated one from the Materials Project"}, "ground_state": {"method": "r²SCAN+U", "program": "dft", "energy_above_hull_meV_per_atom": 2}, "notes_on_the_results": {"notes": ["By their coarse meshes of k-points, the list's energies can be several meV off.", "The magnetic order is undecided, since the lowest states are too close to rank with confidence. One of them has opposed spins and no net moment, and the values are for another. Spins are parallel out to 3.48 Å, and opposed in all of the V1–V2 pairs at 3.66 Å and in none of the V1–V4 pairs at 3.68 Å. The pairs that O or F bridges at over 140° are V–O–V at 3.48 Å (154°), all parallel; V–F–V at 3.69 Å (143 to 147°) and 3.76 Å (147 to 151°), all parallel; and V–F–V at 3.72 Å (147°) and 3.79 Å (149°), all opposed.", "No state is clearly lower than this one, of those found from 53 collinear starts. The list's distances and energies, per V, are from rougher runs with fewer k-points, on the structure relaxed from parallel spins. With the full k-points, and relaxed only where that promised a gain, this state lies 0.2 meV per V below parallel spins. Relaxing this order promised next to no gain, so its structure is the one to which the parallel start relaxed. The gap depends on the order: in r²SCAN+U and on the same k-points, another state, with opposed spins and no net moment, has a gap that is 0.18 eV wider. In the rougher runs, an opposed order at +2.3 meV per V has a gap in r²SCAN+U that is 0.31 eV wider than parallel spins'. The list leaves out further states, from +0.8 up.", "The electrons with a U may settle in several states, and this is the lowest that a search found in this cell."]}}